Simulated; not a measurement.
{"formula": "K2Pb(OH)6", "space_group": "R-3", "property": "point defect", "of": {"defect": "F on O's site"}, "method": {"name": "r²SCAN supercell at one k-point, searched from several starting structures in PBEsol, corrected for its size, and set against HSE06's band edges", "program": "VASP 6.6.1, with our DFT code for the band edges and the permittivity, and pydefect 0.10.1 for the correction"}, "notes": ["Charges from +1 to −3 were calculated, in a supercell of 105 atoms whose images lie 11.0 Å apart. There, at one mean-value k-point, away from Γ, VASP relaxed 17 defect structures with PBEsol, and then, with r²SCAN, the best at each charge that the defect held. A relaxation stops, often at its first step in the second functional, once it is predicted to gain under 4 meV more in the first or 8 meV in the second, and that gain is counted. One that runs out of steps may have up to 50 meV left. The size correction (after Kumagai and Oba) uses a static permittivity of 7.0 to 7.9 by axis.", "Only the nearest neighbours are listed, so longer bonds may be left out. In such a compound of Pb, HSE06's gap may be too wide as well as too narrow, and the levels' depths err with it. The edges' error also passes into the formation energies of charged states, and of those with a shallow or localised carrier.", "The remaining notes are on the crystal's structure and ground state.", "The gap in r²SCAN is typically 20 to 30% too narrow, by our tests."], "caution": "Some of these results are doubtful; see the notes after them.", "values": {"host_band_gap_eV": 3.79, "stable_charges": null, "transition_levels": [{"charges": "+1/0", "above_valence_band_eV": null, "below_conduction_band_eV": null}, {"charges": "0/-1", "above_valence_band_eV": null, "below_conduction_band_eV": null}], "formation_energy_with_fermi_level_at_valence_band_top_eV": {"+1": -1.82, "0": null, "-1": 4.19, "-2": 8.13, "-3": 11.93}, "formation_energy_with_fermi_level_in_mid_gap_eV": null, "growth_for_these_energies": {"chemical_potentials_from_elements_at_0_K_eV": {"F": -3.33, "O": -0.88}, "in_equilibrium_with": ["solid KOH·H₂O from the Materials Project", "solid KF from the Materials Project", "solid PbO from the Materials Project", "solid Pb₃O₂(OH)₂ from the Materials Project"]}, "unpaired_electrons": {"+1": 0, "0": 1, "-1": 0}}, "structure": {"cell": {"a": 6.641, "c": 12.839}, "sites": [["K", "6c", 0, 0, 0.2875], ["Pb", "3a", 0, 0, 0], ["O", "18f", 0.0293, 0.4472, 0.762], ["H", "18f", 0.0018, 0.449, 0.1953]], "relaxed_in": "r²SCAN", "starting_structure": "a calculated one from the Materials Project"}, "ground_state": {"method": "r²SCAN", "program": "our DFT code", "energy_above_hull_meV_per_atom": 0, "magnetic_order": "none"}, "notes_on_the_results": {"notes": ["Aligned by the mean electrostatic potential, HSE06's valence-band top lies 0.69 eV below r²SCAN's, and its conduction-band bottom 0.31 eV above r²SCAN's, whose gap is 2.79 eV with the supercell's settings. These values leave out spin–orbit coupling, which hardly changes the ground state's gap. Unless it is said below, a deep level stays put while those edges move, so its depth changes by that edge's shift.", "The charges' crossing (+1/−1) lies 3.01 eV above the valence-band top.", "At a charge of +1, it has 2 H at 1.66 to 1.84 Å and 1 Pb at 2.29 Å, where O had 2 H at 0.98 to 1.84 Å and 1 Pb at 2.18 Å, and one H atom has moved 0.8 Å away from the defect's site. At a charge of −1, it has 2 H at 1.59 to 1.89 Å and 1 Pb at 2.27 Å, where O had 2 H at 0.98 to 1.84 Å and 1 Pb at 2.18 Å, and lies 0.3 Å off the site. At a charge of 0 the defect has the localised electron. 30% of its orbital is on one Pb, with 56% in all on five O nearby. The Pb's 5 bonds to O, of 2.12 to 2.19 Å, lengthen by between 0.11 and 0.20 Å, and its bond to F, of 2.29 Å, lengthens by 0.24 Å.", "At a charge of −3 it or the atoms near it can rearrange, but the best such structure that was found misses being stable by 0.15 eV where it comes nearest: it has 2 H at 1.52 to 1.62 Å, where O had 1 H at 0.98 Å, and lies 0.7 Å off the site.", "By these energies the crystal can't form from H₂ and O₂ at 1000 K and 1 bar (−0.71 eV for H and −1.10 eV for O), so the growth that needs the least of those gases is taken, whether or not it is the best.", "The following capture's numbers are only for information, and aren't settled, since the energy of one of its two charges isn't. At a charge of 0 the defect can capture a hole from the valence-band top, which frees 2.56 eV. The atoms then move, by 2.6 amu^½ Å in mass-weighted distance, and give 1.36 eV to phonons, so the emission peaks at 1.20 eV. Of that relaxation, 0.37 eV is the correction for the cell's size, mostly for the ions' polarisation beyond it. The motion and its forces are only those within the cell. By the forces that set off that motion, the phonons' mean energy is 83 meV, and so the Huang–Rhys factor is 16. That makes the band 0.79 eV wide at half its height in the cold, and 0.82 eV at 300 K. The two states' parabolas cross 0.27 eV up, which is the classical barrier to capture without light. Any error in HSE06's gap passes into these energies.", "At a charge of 0 the electron is loosely trapped. In our tests such ones came out up to 1.1 eV deeper than in HSE06, so that charge's energy and levels aren't settled. That charge may be the lowest in mid-gap, so the energy there isn't settled.", "These numbers aren't settled, and are only for information. The charges that came out stable are +1, 0 and −1. With the Fermi level at the valence-band top, the formation energy came out at 0.74 eV at a charge of 0. A localised carrier's energy is from an orbital of the distorted cell without it, and moves with its band edge from r²SCAN to HSE06. Counted from the valence-band top, the runs put the level (+1/0) at 2.56 eV and the level (0/−1) at 3.45 eV. In mid-gap the formation energy came out at 0.08 eV.", "With the Fermi level less than 1.82 eV above the valence-band top its energy is below zero, so it would form until it had pushed the Fermi level back."], "on_the_method": {"known_error": "Twenty donors' levels were 0.15 eV from measured ones on average, but the seven deeper than 0.1 eV were 0.4 off and the worst 1.4; formation energies were 0.5 eV off for Schottky and Frenkel pairs, nearly all in halides, and a like calculation of neutral oxygen vacancies was 0.8 eV off."}}, "run_times": {"this_property": ["Our DFT code, r²SCAN single point (15 atoms, 4×4×4 k-mesh): 5 s on 4 vCPUs (Intel Xeon).", "Our DFT code, HSE06 single point (15 atoms, 4×4×4 k-mesh): 23 s on 16 vCPUs (Intel Xeon).", "Our DFT code, r²SCAN single point with band energies (15 atoms, 5×5×5 k-mesh, bands at 4 k-points): 9 s on 4 vCPUs (Intel Xeon).", "Our DFT code, r²SCAN DFPT Γ-point phonons, permittivity and Born charges with their ground state (15 atoms, 80 k-points, further k-points of its own for the field's response): 22 s on 16 vCPUs (AMD EPYC).", "pydefect, finite-size charge corrections, 23 runs: 2 to 5 s each on 4 vCPUs, summing to 66 s.", "Its runs, timed or not, include those on the perfect crystal, and any on an element, but not those behind its hull of competing phases."]}}